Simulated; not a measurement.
{"formula": "Li4Sr3Ge2N6", "space_group": "C2/m", "property": "phonon spectrum", "method": {"name": "harmonic phonons by finite displacements in r²SCAN", "program": "The DFT code for the forces and phonopy 4.13 for the interpolation, with our own scripts for the force constants and sums", "known_error": "In our tests of r²SCAN on insulators without moments, the highest optical frequency at Γ, without any longitudinal shift, was typically 1.3% from the measured one (91 crystals) and the entropy at 298 K 1.2% (62), with nine in ten within about 6 and 4%, but one soft polar mode was 30% too low."}, "notes": ["The force constants are from frozen waves at 6 distinct wavevectors, on a superlattice that is at least 11 Å across.", "The LO–TO splitting is from Born charges and ε∞ found by perturbation theory with r²SCAN.", "The optical frequencies at Γ are without the shift of the longitudinal modes.", "The sums over the modes are given whether or not the crystal survives to each temperature, and leave out anharmonicity and thermal expansion.", "An instability between the calculated wavevectors could be missed, as could a weak one to a uniform strain.", "The Debye temperature is that of a Debye spectrum with the same mean frequency, and can lie far from the usual one, which rests on the sound waves.", "The dispersion's lines are in the reciprocal axes of the conventional cell, and run from Γ up to the wave that doubles the primitive cell. A point with * is interpolated, which is least sure for the lowest branches, and can make a real mode imaginary. At ζ = 0 the longitudinal modes have their shift for that direction.", "Wavevectors q are in the reciprocal axes of the conventional cell. After ≡ comes the shortest equivalent one.", "The remaining notes are on the crystal's structure and ground state.", "The gap in r²SCAN is typically 20 to 30% too narrow, by our tests."], "structure": {"cell": {"a": 6.143, "b": 9.991, "c": 6.307, "beta": 91.36}, "sites": [["Li", "8j", 0.1371, 0.3207, 0.8811], ["Sr", "2a", 0, 0, 0], ["Sr", "4h", 0, 0.1901, 0.5], ["Ge", "4i", 0.388, 0, 0.6792], ["N", "4i", 0.3014, 0, 0.3694], ["N", "8j", 0.2039, 0.3441, 0.1982]], "relaxed_in": "r²SCAN", "starting_structure": "a measured one from the Crystallography Open Database"}, "values": {"has_imaginary_modes": false, "highest_frequency_cm-1": 787, "optical_frequencies_at_gamma_cm-1": [49, 93, 110, 116, 118, 122, 153, 159, 180, 180, 187, 195, 227, 251, 281, 302, 330, 335, 351, 357, 368, 371, 384, 386, 395, 430, 431, 447, 475, 480, 486, 499, 506, 525, 526, 533, 547, 573, 688, 715, 716, 750], "highest_longitudinal_frequency_at_gamma_cm-1": 787, "frequencies_at_zone_boundary_cm-1": {"q = (1, 0, 1/2) ≡ (0, 1, 1/2)": [48, 70, 84, 100, 110, 119, 132, 144, 152, 154, 164, 176, 201, 205, 206, 254, 255, 276, 281, 307, 310, 313, 360, 385, 385, 386, 387, 401, 408, 410, 447, 471, 480, 484, 499, 526, 531, 532, 551, 556, 581, 702, 733, 755, 761], "q = (0, 0, 1/2)": [54, 70, 75, 77, 113, 117, 130, 130, 132, 136, 156, 162, 172, 181, 226, 243, 250, 281, 284, 307, 321, 345, 367, 379, 384, 389, 391, 426, 430, 439, 445, 458, 475, 484, 523, 530, 532, 550, 560, 573, 579, 687, 715, 746, 748], "q = (1/2, 1/2, 1/2)": [55, 75, 84, 93, 108, 115, 127, 132, 140, 152, 161, 173, 181, 203, 229, 244, 251, 254, 284, 301, 320, 326, 338, 365, 371, 386, 399, 407, 431, 445, 462, 468, 474, 480, 506, 522, 524, 538, 542, 584, 596, 709, 715, 731, 763], "q = (1/2, 1/2, 0)": [56, 74, 95, 95, 113, 124, 128, 134, 135, 153, 164, 170, 177, 190, 207, 221, 258, 268, 280, 323, 338, 339, 357, 357, 377, 382, 395, 411, 422, 450, 460, 465, 469, 487, 495, 514, 518, 531, 549, 571, 600, 710, 727, 743, 749], "q = (1, 0, 0) ≡ (0, 1, 0)": [57, 83, 84, 96, 102, 116, 120, 127, 128, 155, 180, 186, 195, 202, 203, 211, 260, 270, 279, 318, 335, 343, 354, 360, 376, 381, 397, 406, 411, 430, 458, 471, 478, 483, 507, 510, 512, 526, 550, 550, 581, 696, 727, 767, 773]}, "dispersion_cm-1": {"(ζ, 0, 0)": {"ζ = 0": [0, 0, 0, 53, 93, 110, 116, 118, 134, 153, 166, 180, 187, 195, 199, 227, 261, 281, 302, 330, 339, 351, 357, 368, 372, 384, 386, 428, 430, 431, 447, 480, 481, 486, 505, 506, 525, 526, 547, 573, 636, 688, 715, 732, 750], "ζ = 1/2*": [63, 64, 88, 103, 120, 123, 135, 138, 140, 151, 157, 160, 170, 194, 205, 228, 247, 273, 276, 330, 333, 349, 355, 366, 370, 382, 402, 404, 421, 453, 458, 464, 468, 481, 500, 515, 516, 535, 543, 565, 621, 695, 734, 739, 748], "ζ = 1": [57, 83, 84, 96, 102, 116, 120, 127, 128, 155, 180, 186, 195, 202, 203, 211, 260, 270, 279, 318, 335, 343, 354, 360, 376, 381, 397, 406, 411, 430, 458, 471, 478, 483, 507, 510, 512, 526, 550, 550, 581, 696, 727, 767, 773]}, "(0, ζ, 0)": {"ζ = 0": [0, 0, 0, 49, 97, 116, 118, 122, 153, 159, 168, 180, 181, 187, 195, 233, 251, 281, 302, 330, 335, 357, 366, 368, 371, 384, 395, 430, 430, 437, 447, 475, 481, 486, 499, 506, 525, 526, 533, 547, 573, 715, 716, 750, 787], "ζ = 1/2*": [47, 61, 65, 80, 106, 108, 112, 123, 154, 162, 165, 176, 190, 197, 203, 213, 251, 275, 290, 330, 340, 348, 355, 357, 375, 394, 395, 407, 423, 438, 447, 474, 479, 486, 502, 508, 520, 526, 542, 550, 577, 702, 726, 756, 782], "ζ = 1": [57, 83, 84, 96, 102, 116, 120, 127, 128, 155, 180, 186, 195, 202, 203, 211, 260, 270, 279, 318, 335, 343, 354, 360, 376, 381, 397, 406, 411, 430, 458, 471, 478, 483, 507, 510, 512, 526, 550, 550, 581, 696, 727, 767, 773]}, "(0, 0, ζ)": {"ζ = 0": [0, 0, 0, 55, 93, 110, 116, 118, 122, 153, 177, 180, 181, 187, 195, 227, 258, 281, 302, 330, 340, 351, 357, 368, 384, 386, 391, 430, 431, 439, 447, 480, 486, 488, 506, 525, 526, 533, 547, 573, 586, 688, 715, 748, 750], "ζ = 1/4*": [43, 46, 58, 81, 89, 112, 117, 121, 123, 149, 163, 179, 180, 183, 210, 242, 243, 283, 296, 319, 327, 346, 368, 374, 381, 386, 393, 428, 430, 441, 446, 467, 478, 485, 521, 524, 529, 548, 548, 571, 584, 688, 715, 747, 749], "ζ = 1/2": [54, 70, 75, 77, 113, 117, 130, 130, 132, 136, 156, 162, 172, 181, 226, 243, 250, 281, 284, 307, 321, 345, 367, 379, 384, 389, 391, 426, 430, 439, 445, 458, 475, 484, 523, 530, 532, 550, 560, 573, 579, 687, 715, 746, 748]}}, "density_of_states": {"bin_width_cm-1": 40, "percent_of_modes": [0, 5, 8, 9, 8, 5, 5, 4, 7, 9, 6, 8, 5, 8, 3, 1, 0, 3, 5, 1]}, "mean_frequency_cm-1": 350, "mean_frequency_by_element_cm-1": {"Li": 426, "Sr": 125, "Ge": 260, "N": 443}, "debye_temperature_of_the_mean_frequency_K": 672, "widest_gap_cm-1": 48, "branch_groups": [{"branches": 41, "range_cm-1": [0, 639], "kinetic_energy_percent": {"N": 35, "Li": 29, "Sr": 22, "Ge": 14}}, {"branches": 4, "range_cm-1": [687, 787], "kinetic_energy_percent": {"N": 87}}], "zero_point_energy_meV_per_atom": 65.1, "vibrational_free_energy_meV_per_atom": {"50 K": 65, "100 K": 63, "200 K": 54, "298 K": 36, "600 K": -52, "1000 K": -225}, "vibrational_entropy_J_per_K_mol_atoms": {"50 K": 1.5, "100 K": 5.3, "200 K": 13.3, "298 K": 20.2, "600 K": 35.2, "1000 K": 47.4}, "isochoric_heat_capacity_J_per_K_mol_atoms": {"50 K": 3.2, "100 K": 8.0, "200 K": 15.3, "298 K": 19.2, "600 K": 23.2, "1000 K": 24.3}, "isochoric_specific_heat_at_298_K_J_per_g_K": 0.554, "mean_on_site_force_constant_N_per_m": {"Li": 80, "Sr": 103, "Ge": 403, "N": 189}, "rms_displacement_along_one_axis_at_298_K_Å": {"Li": 0.113, "Sr": 0.099, "Ge": 0.065, "N": 0.085}, "rms_displacement_along_one_axis_at_0_K_Å": {"Li": 0.081, "Sr": 0.044, "Ge": 0.035, "N": 0.059}, "rms_displacement_by_axis_at_298_K_Å": {"Li": {"a": 0.111, "b": 0.118, "c": 0.109}, "Sr": {"a": 0.096, "b": 0.104, "c": 0.096}, "Ge": {"a": 0.065, "b": 0.062, "c": 0.066}, "N": {"a": 0.082, "b": 0.09, "c": 0.081}}}, "ground_state": {"method": "r²SCAN", "program": "dft", "energy_above_hull_meV_per_atom": 0, "magnetic_order": "none"}, "notes_on_the_results": {"notes": ["The zone's boundary is listed only where a wave doubles the cell. The softest mode there has 95% of its kinetic energy on Sr. Sr moves furthest."]}, "run_times": {"this_property": ["r²SCAN single point, 29 runs (15 atoms, 96 k-points): 18 to 28 s each on 4 vCPUs (AMD EPYC), summing to 12 min.", "r²SCAN single point, 88 runs (30 atoms, 48 k-points): 11 to 18 s each on 16 vCPUs (AMD EPYC), summing to 20 min.", "r²SCAN DFPT permittivity and Born charges with their ground state (15 atoms, 72 k-points, further k-points of its own for the field's response): 27 s on 16 vCPUs (AMD EPYC).", "phonopy, phonon spectrum and thermal properties from given force constants (15 atoms): 4 s on 4 vCPUs (AMD EPYC).", "phonopy, phonon density of states from given force constants (15 atoms): 3 s on 4 vCPUs (AMD EPYC).", "phonopy, phonon dispersion from given force constants (15 atoms): 2 s on 4 vCPUs (AMD EPYC).", "Together these used 6.3 vCPU-hours."]}}